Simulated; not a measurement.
{"material": "Two layers of InSe, antiparallel", "series": ["One layer on InSe, antiparallel, on a common lattice: the upper layer changes", "InSe on one layer, antiparallel, on a common lattice: the lower layer changes", "Bilayers of one compound, of GaSe's type, with a centre of inversion: the compound changes"], "method": "Plane-wave PAW DFT in VASP, with static nuclei and a dipole correction, for a free-standing stack. It's relaxed in r²SCAN+rVV10 at 380 eV and 9×9 k-points, and again in each of rev-vdW-DF2, optB86b-vdW and LDA, on that method's own lattice. The lattice is the lone layer's. HSE06-D3(BJ) gives single points on the r²SCAN+rVV10 structures, at 350 eV and 6×6 k-points. Levels are generalised Kohn–Sham ones, on the mesh and the lines of symmetry, or for HSE06 on its mesh and at the main method's edges and valleys. Spin–orbit coupling is left out unless it's named, and starts with spin were tried in r²SCAN+rVV10. Each layer's type of structure is assumed, and it may never have been made in that form. The whole upper layer is shifted along the cell's long diagonal, and at each shift only its mean place in the plane is held. Each stacking keeps its symmetry, which in the hollows is threefold. Barriers and stresses are read from a Fourier series through those energies and slopes. Real bilayers switch by moving their walls, so the barrier gives no coercive field. The FFT grids are set by hand, so that compared runs share them, and VASP warns wherever one is under its accurate size.", "definitions": "In the eclipsed stacking the facing anions lie over each other, and the hollow ones are a third and two thirds of the cell's long diagonal from it. A stacking's letters are its planes' sites from the bottom, with capitals for the anions and a space between layers. Two layers are parallel if the sites run the same way from the first plane of each to its second. The binding energy is against the layers alone on the same lattice, per area of one interface, and a spacing is between the facing planes of atoms.", "known_errors": ["Against measurements, r²SCAN+rVV10's mean absolute error, as a share of their mean, is 16% for the steps of BN's and four dichalcogenides' parallel stacks of 2 to 6 layers (chiefly Wang et al., arXiv:2108.07659, and Cao et al., arXiv:2407.20303; 14 values, mostly too low; 18% in changes between like cases, with 13 of 16 the right way; mark met); 2.8% for a BN bilayer's steps up to 1.7 GPa (arXiv:2609.30491; 5 values, mostly too high; 13% in changes between like cases, with 10 of 10 the right way; mark met); 6% for the splittings at K between the layers of WSe₂ (2 values; 36% in changes between like cases, with 1 of 1 the right way; mark met); 7% for bilayers' shear modes (10 values, mostly too low; 29% in changes between like cases, with 4 of 4 the right way; mark met); 6% for their breathing modes (7 values, mostly too low; 48% in changes between like cases, with 5 of 5 the right way; mark met); 51% for a shear wall's width in WS₂ (Weston et al., arXiv:1911.12664, who don't define it; 1 value, too high; mark missed); 0.3% for hexagonal layers' lattice constants, against their bulk crystals' (11 values, mostly too high; 2.2% in changes between like cases, with 53 of 53 the right way; mark met); 1.6% for the distances between layers' middles, against their bulk crystals' (13 values, mostly too high; 3.4% in changes between like cases, with 67 of 67 the right way; mark met). The marks are our own, and were set beforehand.", "Barriers and binding energies weren't checked against measurements. In an early sample of these bilayers, the bridge's energy differs from the RPA's by 6% (40 cases, and 30% at worst) in r²SCAN+rVV10, and by 77% (40 cases, mostly above, and 124% at worst) in HSE06-D3(BJ). Neither the RPA nor HSE06-D3(BJ) has its own spacings, on which that energy depends steeply.", "The LDA has no long-range dispersion. Its binding energies in an early sample of bilayers differ from r²SCAN+rVV10's by 34% (144 cases, mostly below, and 50% at worst).", "In an early sample, Quantum ESPRESSO differs from VASP by 7% (47 cases, mostly below, and at worst −9.9 against +1.9 mV) in the step, and 11% (56 cases, mostly below, and 18% at worst) in the bridge's energy. Each such percentage is the sum of the differences' sizes over the sum of the values'. A later case can differ by more than the sample's worst.", "A Janus layer's own step differs between the codes through Quantum ESPRESSO's potentials, which were made for PBE. In one MoSSe layer its step is 11% under VASP's with PseudoDojo's and 5% over with SG15's, while harder potentials move VASP's by under 2%.", "Band edges and gaps weren't checked against measurements. These methods' gaps, HSE06's included, are usually under a free layer's quasiparticle gap."], "layers_from_the_bottom": [{"layer": "InSe", "structure": "of GaSe's type", "r²SCAN+rVV10": {"own_lattice_constant_A": 4.005, "strain_percent": 0.0, "size_of_its_own_step_V": 0.0}}], "symmetry": "The pair has a centre of inversion at every shift, so no stacking has a dipole, and it isn't a sliding ferroelectric.", "lattice_constant_A": {"r²SCAN+rVV10": 4.005, "rev-vdW-DF2": 4.035, "optB86b-vdW": 4.022, "LDA": 3.951}, "binding_energy_in_the_lower_hollow_meV_per_A2": {"r²SCAN+rVV10": 14.7, "LDA": 10.45}, "stackings": {"first hollow": {"sites": "AbbA BaaB", "spacing_A": {"r²SCAN+rVV10": 3.165, "rev-vdW-DF2": 3.075, "optB86b-vdW": 3.07, "LDA": 2.95}, "upward_force_left_on_the_upper_layer_eV_per_A_per_cell": {"HSE06-D3(BJ)": -0.093}, "shear_mode_of_rigid_layers_per_cm": {"r²SCAN+rVV10": 12.1, "optB86b-vdW": 11.8, "LDA": 12.4}, "breathing_mode_of_rigid_layers_per_cm": {"r²SCAN+rVV10": 23.5, "rev-vdW-DF2": 23.8, "optB86b-vdW": 24.0, "LDA": 25.4}, "gap_eV": {"r²SCAN+rVV10": 1.549, "rev-vdW-DF2": 0.98, "rev-vdW-DF2 with spin–orbit coupling": 0.962, "optB86b-vdW": 1.055, "LDA": 1.103, "HSE06": 1.892}, "valence_and_conduction_edges_against_the_vacuum_above_eV": {"r²SCAN+rVV10": [-5.961, -4.412], "rev-vdW-DF2": [-5.867, -4.887], "rev-vdW-DF2 with spin–orbit coupling": [-5.84, -4.878], "optB86b-vdW": [-5.842, -4.787], "LDA": [-5.825, -4.722], "HSE06": [-6.178, -4.287]}, "their_places": {"r²SCAN+rVV10": ["0.15 of the way from Γ to K, with 50% and 50% on the layers from the bottom", "Γ, with 50% and 50% on the layers from the bottom"], "rev-vdW-DF2 with spin–orbit coupling": ["0.19 of the way from Γ to K, with 50% and 50% on the layers from the bottom", "Γ, with 50% and 50% on the layers from the bottom"], "HSE06": ["0.15 of the way from Γ to K, with 50% and 50% on the layers from the bottom", "Γ, with 50% and 50% on the layers from the bottom"]}}, "second hollow": {"sites": "AbbA CbbC", "energy_over_the_first_hollow_meV_per_cell": {"r²SCAN+rVV10": 0.6, "LDA": -7.76, "HSE06-D3(BJ)": -9.54}, "spacing_A": {"r²SCAN+rVV10": 3.097, "rev-vdW-DF2": 2.94, "optB86b-vdW": 2.957, "LDA": 2.791}, "upward_force_left_on_the_upper_layer_eV_per_A_per_cell": {"HSE06-D3(BJ)": -0.095}, "shear_mode_of_rigid_layers_per_cm": {"r²SCAN+rVV10": 13.0, "optB86b-vdW": 14.2, "LDA": 16.1}, "breathing_mode_of_rigid_layers_per_cm": {"r²SCAN+rVV10": 21.6, "rev-vdW-DF2": 22.3, "optB86b-vdW": 22.1, "LDA": 23.4}, "gap_eV": {"r²SCAN+rVV10": 1.507, "rev-vdW-DF2": 0.917, "rev-vdW-DF2 with spin–orbit coupling": 0.901, "optB86b-vdW": 0.999, "LDA": 1.017, "HSE06": 1.85}, "valence_and_conduction_edges_against_the_vacuum_above_eV": {"r²SCAN+rVV10": [-5.928, -4.421], "rev-vdW-DF2": [-5.814, -4.897], "rev-vdW-DF2 with spin–orbit coupling": [-5.79, -4.888], "optB86b-vdW": [-5.795, -4.795], "LDA": [-5.75, -4.734], "HSE06": [-6.143, -4.293]}, "their_places": {"r²SCAN+rVV10": ["0.15 of the way from Γ to K, with 50% and 50% on the layers from the bottom", "Γ, with 50% and 50% on the layers from the bottom"], "rev-vdW-DF2 with spin–orbit coupling": ["0.19 of the way from Γ to K, with 50% and 50% on the layers from the bottom", "Γ, with 50% and 50% on the layers from the bottom"], "HSE06": ["0.15 of the way from Γ to K, with 50% and 50% on the layers from the bottom", "Γ, with 50% and 50% on the layers from the bottom"]}}, "bridge": {"sites": "midway between the hollows", "energy_over_the_first_hollow_meV_per_cell": {"r²SCAN+rVV10": 18.59, "LDA": 16.95, "HSE06-D3(BJ)": 23.46}, "spacing_A": {"r²SCAN+rVV10": 3.268, "LDA": 3.041}, "upward_force_left_on_the_upper_layer_eV_per_A_per_cell": {"HSE06-D3(BJ)": -0.092}}, "eclipsed": {"sites": "AbbA AccA", "energy_over_the_first_hollow_meV_per_cell": {"r²SCAN+rVV10": 84.45, "LDA": 75.32, "HSE06-D3(BJ)": 129.9}, "spacing_A": {"r²SCAN+rVV10": 3.878, "rev-vdW-DF2": 3.766, "optB86b-vdW": 3.761, "LDA": 3.701}, "upward_force_left_on_the_upper_layer_eV_per_A_per_cell": {"HSE06-D3(BJ)": -0.081}}}, "sliding_between_the_hollows": {"methods_agree_on_the_lower_hollow": "no", "barrier_from_the_lower_hollow_meV_per_cell": {"r²SCAN+rVV10": 18.64, "LDA": 24.71}, "barrier_from_the_lower_hollow_meV_per_A2": {"r²SCAN+rVV10": 1.342, "LDA": 1.828}, "barrier_from_the_higher_hollow_meV_per_cell": {"r²SCAN+rVV10": 18.03, "LDA": 16.95}, "largest_shear_stress_out_of_the_lower_hollow_MPa": {"r²SCAN+rVV10": 278.0, "LDA": 425.0}}, "r²SCAN+rVV10_along_the_long_diagonal": {"shift_from_the_eclipsed_stacking_A": [0.0, 1.156, 2.312, 2.89, 3.469, 4.047, 4.625, 5.781], "energy_meV_per_cell": [84.45, 53.54, 0.0, 9.97, 18.59, 11.52, 0.6, 55.01], "spacing_A": [3.878, 3.559, 3.165, 3.221, 3.268, 3.19, 3.097, 3.565]}, "second_code": {"method": "rev-vdW-DF2 in Quantum ESPRESSO, with PseudoDojo's norm-conserving potentials at 90 Ry, on VASP's structures", "bridge's_energy_over_the_first_hollow_meV_per_cell": {"Quantum ESPRESSO": 13.78}, "first_hollow's_step_mV": {"VASP": 0.0, "Quantum ESPRESSO": -0.3}}, "r²SCAN+rVV10_structure_in_the_first_hollow": {"cell_A": [[3.4685, -2.0026, 0.0], [3.4685, 2.0026, 0.0], [0.0, 0.0, 28.0]], "fractional_positions": {"Se": "0.0000 0.0000 0.2525; 0.0000 0.0000 0.4435; 0.3333 0.3333 0.5565; 0.3333 0.3333 0.7475", "In": "0.3333 0.3333 0.2982; 0.3333 0.3333 0.3978; 0.0000 0.0000 0.6022; 0.0000 0.0000 0.7018"}}, "run_times": ["rev-vdW-DF2 single point in Quantum ESPRESSO, 3 runs (8 atoms): 317 to 331 s each on 16 vCPUs (AMD EPYC)."]}